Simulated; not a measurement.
{"formula": "YZn5", "space_group": "P6_3/mmc", "property": "electric field gradients and quadrupole couplings", "method": {"name": "r²SCAN", "program": "dft", "known_error": "In our tests on 74 crystals, 83 quadrupole couplings of various elements lay typically 10% from the measured ones, and within 25% four times in five, though small ones can be far off."}, "notes": ["The gradients are for atoms at rest. Vzz is the tensor's principal value of largest size. A coupling is the size of eQVzz/h, for the isotope's tabulated quadrupole moment Q (Stone, IAEA, INDC(NDS)-0833, 2021). A site's number counts its element's sites in the structure's order.", "The remaining notes are on the crystal's structure and ground state.", "A real form can lie above another if it is made at high pressure or temperature. DFT can also misrank two forms, as r²SCAN puts rutile above anatase, and hcp Co above bcc."], "caution": "Some of these results are doubtful; see the notes after them.", "values": {"sites": {"Y": {"Vzz_1e21_V_per_m2": -3.39, "asymmetry": 0.62}, "Zn1": {"Vzz_1e21_V_per_m2": 5.54, "asymmetry": 0.0, "Vzz_axis": "along c", "isotope": "67Zn", "quadrupole_coupling_size_MHz": 16.4, "highest_NQR_line_MHz": 4.91}, "Zn2": {"Vzz_1e21_V_per_m2": 1.26, "asymmetry": 0.0, "Vzz_axis": "along c", "isotope": "67Zn", "quadrupole_coupling_size_MHz": 3.71, "highest_NQR_line_MHz": 1.11}, "Zn3": {"Vzz_1e21_V_per_m2": -2.01, "asymmetry": 0.95, "Vzz_axis": "at 38° to its shortest bond (to Zn)", "isotope": "67Zn", "quadrupole_coupling_size_MHz": 5.92, "highest_NQR_line_MHz": 1.58}, "Zn4": {"Vzz_1e21_V_per_m2": 3.24, "asymmetry": 0.77, "Vzz_axis": "at right angles to c", "isotope": "67Zn", "quadrupole_coupling_size_MHz": 9.55, "highest_NQR_line_MHz": 2.62}, "Zn5": {"Vzz_1e21_V_per_m2": -0.67, "asymmetry": 0.11, "Vzz_axis": "towards a neighbouring Zn", "isotope": "67Zn", "quadrupole_coupling_size_MHz": 1.97, "highest_NQR_line_MHz": 0.591}}}, "structure": {"cell": {"a": 8.796, "c": 8.949}, "sites": [["Y", "6h", 0.1879, 0.3758, 0.25], ["Zn", "2a", 0, 0, 0], ["Zn", "4f", "1/3", "2/3", 0.0121], ["Zn", "6g", 0.5, 0, 0], ["Zn", "6h", 0.5684, 0.1368, 0.25], ["Zn", "12k", 0.162, 0.324, 0.5926]], "relaxed_in": "r²SCAN", "starting_structure": "a calculated one from the Materials Project"}, "ground_state": {"method": "r²SCAN", "program": "dft", "energy_above_hull_meV_per_atom": 18, "magnetic_order": "none"}, "notes_on_the_results": {"notes": ["At Zn2, a coarser mesh of k-points changes the gradient by 9%.", "At Zn3, a coarser mesh of k-points changes the gradient by 5%.", "At Zn5, a coarser mesh of k-points changes the gradient by 7%.", "At Y, a coarser mesh of k-points may change the gradient by up to a quarter, or by 0.04 × 10²¹ V/m² where it is small.", "Where the asymmetry is near 1, Vzz's sign and axis say little.", "The remaining notes are on the crystal's structure and ground state.", "The crystal lies 18 meV per atom above another structure of this formula, one from the Materials Project in space group P6/mmm."]}, "run_times": {"this_property": ["r²SCAN single point with electric field gradients, 2 runs (36 atoms): 16 s (5×5×5 k-mesh) and 34 s (6×6×6 k-mesh) on 16 vCPUs (AMD EPYC)."]}}